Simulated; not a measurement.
{"formula": "Rb2Y2PtO6", "space_group": "C2/m", "property": "refractive index and optical absorption", "method": {"name": "r²SCAN by independent particles, moved to HSE06's gap, without excitons, local fields, phonons or spin–orbit coupling", "program": "dft", "known_error": "In our tests on 54 crystals with direct gaps over 1.2 eV, it missed the refractive index measured below the gap by 3% on average, while Abbe numbers were about a quarter too high, and absorption near the edge was often only half the measured."}, "notes": ["If p, d or f levels of Pt form a band edge, spin–orbit coupling mixes them, which can brighten a weak or forbidden transition, though not one that parity forbids.", "If this gap lies between the filled and the empty d levels of Pt, excitations within that shell can absorb light far below it.", "The onsets share the error of HSE06's gap. We have no test on such crystals, and in our tests on nine compounds of Pd, Pt or Ir without moments, none an oxide, fluoride or chloride, HSE06 missed the measured gap by 0.3 eV on average, either way.", "Coordinates of k are in the reciprocal axes of the conventional cell.", "The remaining notes are on the crystal's structure and ground state.", "In our tests on compounds of Rh, Ir, Pd, Pt or Au with oxygen or a halogen, the gap in r²SCAN was typically 30 to 50% narrower than HSE06's, which may itself be too wide.", "With spin–orbit coupling a gap in r²SCAN is usually too narrow, so it needn't be nearer the real one than the gap without."], "caution": "Some of these results are doubtful; see the notes after them.", "values": {"refractive_index_at_long_wavelengths": 1.91, "electronic_permittivity": 3.63, "refractive_index_at_589_nm": 1.95, "refractive_index_at_589_nm_by_polarisation": {"nearly perpendicular to the ab plane": 1.85, "at 3° from a": 2.0, "along b": 2.01}, "birefringence_at_long_wavelengths": 0.139, "birefringence_at_589_nm": 0.157, "abbe_number": 27, "onset_of_direct_absorption_at_1_per_μm_eV": 4.1, "onset_above_band_gap_eV": 0.06, "onset_of_direct_absorption_at_10_per_μm_eV": 4.22, "direct_absorption_at_589_nm_per_μm": 0, "efficiency_of_an_ideal_solar_cell_0.5_μm_thick_by_direct_absorption_percent": 0.0}, "structure": {"cell": {"a": 5.798, "b": 9.924, "c": 6.816, "beta": 105.21}, "sites": [["Rb", "4g", 0, 0.1639, 0], ["Y", "4h", 0, 0.3349, 0.5], ["Pt", "2c", 0, 0, 0.5], ["O", "4i", 0.2528, 0, 0.3334], ["O", "8j", 0.2047, 0.1557, 0.6651]], "relaxed_in": "r²SCAN", "starting_structure": "a calculated one from the Alexandria database"}, "ground_state": {"method": "r²SCAN", "program": "dft", "energy_above_hull_meV_per_atom": 67, "magnetic_order": "none"}, "notes_on_the_results": {"notes": ["Every transition is moved up by 1.34 eV, which makes the least direct gap 4.08 eV, as in HSE06. The band gap in HSE06 is 4.04 eV, and without phonons nothing is absorbed between the two.", "The transition across r²SCAN's least direct gap, at the zone-boundary point k = (0, 1, 0), is forbidden or nearly so: its Kane energy 2|p|²/m is under 0.01 eV. The first transition at that point whose mean Kane energy is 1 eV or more lies 2.71 eV higher.", "The polarisations' onsets lie close together: their spread, from where one reaches 1 per μm to where all do, is 0.04 eV.", "Up to 11 eV, the mean ε₂, smoothed by 0.1 eV, has peaks of 1.1 at 4.3 eV, 5.3 at 5.8 eV, 4.2 at 6.4 eV and 5.6 at 7.5 eV.", "Spin–orbit coupling, which is left out, narrows the least direct gap by 0.16 eV, and may move the onsets by as much."]}, "run_times": {"this_property": ["HSE06 single point with band energies (11 atoms, 48 k-points, bands at 8 k-points): 12 s on 16 vCPUs (Intel Xeon).", "r²SCAN single point with independent-particle optics (11 atoms, 100 k-points, 101 bands, k·p interpolation between the k-points): 56 s on 4 vCPUs (Intel Xeon).", "r²SCAN single point with independent-particle optics (11 atoms, 100 k-points, 1 k-point for the optics, 35 empty bands): 25 s on 4 vCPUs (Intel Xeon).", "Together these used 8.6 vCPU-minutes."]}}